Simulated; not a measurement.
{"formula": "Ba2SrWO6", "space_group": "R-3", "property": "surface energy and band edges", "of": {"face": "(1 0 -1 1)", "termination": "half a plane of Sr, with O at 1.09 Å beneath it as cut"}, "method": {"name": "r²SCAN on a slab", "program": "dft"}, "notes": ["The cut leaves half of one plane on each side, and a face that ends in a whole plane can have very different values.", "The cut breaks 12.6 Ba–O (2.70 to 3.12 Å) and 9.4 Sr–O (2.43 Å) bonds per nm², for the two new faces together.", "The slab is bare and stoichiometric. A learned potential (PET-OMat) chose its cut and starting positions, from which r²SCAN relaxed it, with its middle held.", "The values leave out spin–orbit coupling.", "The remaining notes are on the crystal's structure and ground state.", "In a wide-gap oxide of Ti, V, Nb, Ta, Mo or W, the gap in r²SCAN is typically 0 to 15% below the measured edge of absorption, by our tests."], "caution": "Some of these results are doubtful; see the notes after them.", "structure": {"cell": {"a": 6.125, "c": 14.634}, "sites": [["Ba", "6c", 0, 0, 0.2525], ["Sr", "3a", 0, 0, 0], ["W", "3b", 0, 0, 0.5], ["O", "18f", 0.0444, 0.4612, 0.2426]], "relaxed_in": "r²SCAN", "starting_structure": "a calculated one from the Materials Project", "slab": {"atoms": 100, "thickness_A": 24.9, "surface_cell": {"a": 6.12, "b": 10.38, "gamma": 90.0}}}, "values": {"surface_energy_J_per_m2": null, "ionisation_energy_eV": null, "electron_affinity_eV": null}, "ground_state": {"method": "r²SCAN", "program": "dft", "energy_above_hull_meV_per_atom": 0, "magnetic_order": "none"}, "notes_on_the_results": {"notes": ["More than 3.5 Å below the face, neighbouring atoms move 0.5 Å against each other as the slab relaxes, so it may no longer be a piece of this crystal. So its figures are unreliable, and none is given as a value."], "on_the_method": {"known_error": "None applies, since it gives no value."}}, "run_times": {"this_property": ["The learned potential PET-OMat, first guess at the structure, which DFT may not use (10 atoms): 10 s on 4 vCPUs (AMD EPYC).", "The learned potential PET-OMat, screening and relaxations of candidate slabs, 3 runs (at most 128 atoms): from 78 s (1 face) to 9.8 min (12 faces) on 16 vCPUs, summing to 13 min.", "r²SCAN single point, 8 runs (cell with vacuum): from 19 s (60 atoms, 4 k-points) to 78 s (100 atoms, 8 k-points) on 16 vCPUs (AMD EPYC), summing to 5.6 min.", "r²SCAN single point, 4 runs: from 11 s (10 atoms, 96 k-points) to 24 s (30 atoms, 4 k-points, cell with vacuum) on 4 vCPUs (AMD EPYC), summing to 72 s.", "r²SCAN relaxation in a fixed cell, 6 runs (cell with vacuum): from 32 s (30 atoms, 9 k-points, 8 steps) to 89 s (100 atoms, 6 k-points, 6 steps) on 16 vCPUs (AMD EPYC), summing to 5.5 min.", "r²SCAN single point with band energies, 3 runs (cell with vacuum): from 90 s (50 atoms, 16 k-points, bands at 20 k-points) to 2.1 min (100 atoms, 8 k-points, bands at 17 k-points) on 16 vCPUs (AMD EPYC), summing to 5.6 min.", "r²SCAN single point with band energies, 2 runs (10 atoms, bands at 1 k-point): 4 s (3×3×3 k-mesh) and 5 s (50 k-points) on 4 vCPUs (AMD EPYC).", "HSE06 single point with band energies (10 atoms, 3×3×3 k-mesh, bands at 2 k-points): 17 s on 16 vCPUs (AMD EPYC).", "HSE06 single point, 2 runs (4 k-points, cell with vacuum): 5.9 min (30 atoms) and 26 min (60 atoms) on 16 vCPUs (AMD EPYC).", "Together these used 17 vCPU-hours.", "These runs were for 3 cuts of its faces together."]}}